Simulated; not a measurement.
{"formula": "PtIn6Ga2O8", "space_group": "Fm-3m", "property": "Seebeck coefficient against doping and temperature", "of": {"carriers": "electrons"}, "method": {"name": "Boltzmann equation at a constant relaxation time, on r²SCAN's bands with spin–orbit coupling", "program": "The DFT code and BoltzTraP2 26.3.1", "known_error": "In our tests on 18 doped crystals with gaps under 1 eV in r²SCAN, it missed 76 measured coefficients by 24 μV/K in the median, and nine in ten by under 100."}, "notes": ["BoltzTraP2 interpolated the bands from 40 k-points that symmetry leaves distinct, and misses further points near the edges by about 1 meV.", "Each mass is that of one parabolic band with as many electrons and the same conductivity or Seebeck coefficient. Those are of the electrons alone, and count the undoped crystal's own among them.", "While one sign of carrier conducts, the coefficient depends on how the relaxation time changes with energy, and not on its length. The second set of values has scattering in proportion to the density of states, which in doped crystals missed measurements by more, nearly always falling short, and sometimes had the wrong sign.", "The highest power factor is sought among the dopings of 10¹⁷ to 10²¹ per cm³ that give the coefficient the carriers' own sign, and leave the Fermi level within 0.5 eV of the gap.", "Doping only moves the Fermi level in the static crystal's bands, which is crude at 10²¹ per cm³. Phonon drag and polarons are left out, and whether the crystal can be so doped or so heated isn't calculated.", "The remaining notes are on the crystal's structure and ground state.", "The gap of an oxide of Zn, Cd, In or tetravalent Sn in r²SCAN is often half the real one.", "With spin–orbit coupling a gap in r²SCAN is usually too narrow, so it needn't be nearer the real one than the gap without."], "caution": "Some of these results are doubtful; see the notes after them.", "structure": {"cell": {"a": 10.03}, "sites": [["Pt", "4a", 0, 0, 0], ["In", "24e", 0.2537, 0, 0], ["Ga", "8c", 0.25, 0.25, 0.25], ["O", "32f", 0.3587, 0.3587, 0.3587]], "relaxed_in": "r²SCAN", "starting_structure": "a calculated one from the Materials Project"}, "values": {"net_doping_per_cm3": [1e+18, 1e+19, 1e+20, 1e+21], "seebeck_coefficient_microvolt_per_K": {"300 K": [-241, -87, -26, null], "600 K": [-333, -155, -51, null], "900 K": [-366, -205, -76, null]}, "seebeck_coefficient_with_scattering_by_density_of_states_microvolt_per_K": {"300 K": [-189, -50, -7, null], "600 K": [-274, -101, -16, null], "900 K": [-307, -143, -27, null]}, "conductivity_over_relaxation_time_1e18_per_ohm_m_s": {"300 K": [0.19, 1.7, 12, null], "600 K": [0.17, 1.6, 12, null], "900 K": [0.2, 1.5, 11, null]}, "undoped_seebeck_coefficient_microvolt_per_K": {"600 K": -624, "900 K": -410}, "undoped_seebeck_coefficient_with_scattering_by_density_of_states_microvolt_per_K": {"600 K": -605, "900 K": -373}, "undoped_conductivity_over_relaxation_time_1e18_per_ohm_m_s": {"600 K": 0.0037, "900 K": 0.094}, "undoped_carriers_of_each_sign_per_cm3": {"600 K": 2.1e+16, "900 K": 5.8e+17}, "fermi_level_above_the_conduction_band_bottom_eV": {"300 K": [0.0, 0.11, 0.43, null], "600 K": [-0.07, 0.09, 0.42, null], "900 K": [-0.14, 0.05, 0.4, null]}, "conductivity_mass_in_electron_masses": {"300 K": [0.15, 0.16, 0.24, null], "600 K": [0.16, 0.17, 0.24, null], "900 K": [0.18, 0.19, 0.25, null]}, "seebeck_mass_in_electron_masses": {"300 K": [0.14, 0.14, 0.18, null], "600 K": [0.14, 0.15, 0.19, null], "900 K": [0.15, 0.16, 0.19, null]}, "highest_power_factor_over_relaxation_time_1e10_W_per_m_K2_s": {"300 K": 1.4, "600 K": 3.9, "900 K": 7.2}, "doping_at_that_power_factor_per_cm3": {"300 K": 4e+18, "600 K": 1e+19, "900 K": 3e+19}, "seebeck_coefficient_at_that_power_factor_microvolt_per_K": {"300 K": -137, "600 K": -135, "900 K": -129}, "gap_of_these_bands_eV": 0.88}, "ground_state": {"method": "r²SCAN", "program": "dft", "energy_above_hull_meV_per_atom": 0, "magnetic_order": "none"}, "notes_on_the_results": {"notes": ["The undoped crystal's own electrons and holes change the coefficient by 10 μV/K or more up to 10¹⁸ per cm³ at 900 K, and the second set's often at heavier doping and lower temperature too. Those values hang on the gap, and on giving electrons and holes the same relaxation time. r²SCAN usually makes a gap too narrow. HSE06 gives these bands a gap of 1.47 eV.", "The bands have a gap of 0.88 eV, against a gap of 0.99 eV without spin–orbit coupling.", "Within 0.3 eV of their bottom, the conduction bands have minima at Γ (one valley).", "The undoped values hang on the gap, and the coefficient above all on the assumption that electrons and holes have the same relaxation time. At 600 K they hold only for a perfect crystal, since a real one's defects can outnumber so few carriers. At 600 K the coefficient can be tens of μV/K off, since the sums count no state over 18 kT from the Fermi level. At 300 K the gap is too wide for the sums to give them.", "A null Seebeck coefficient at one doping is where the Fermi level would lie over 0.5 eV beyond the gap, which wasn't calculated."]}, "run_times": {"this_property": ["r²SCAN+SOC single point with band energies, 4 runs (17 atoms, 4×4×4 k-mesh): from 9 s (bands at 2 k-points) to 22 s (bands at 52 k-points) on 16 vCPUs (AMD EPYC), summing to 58 s.", "BoltzTraP2, band interpolation and Boltzmann transport (17 atoms, 4 bands, 40 irreducible k-points): 5 s on 4 vCPUs (AMD EPYC).", "BoltzTraP2, band interpolation and search for valleys (17 atoms, 4 bands, 40 irreducible k-points): 5 s on 4 vCPUs (AMD EPYC).", "Together these used 16 vCPU-minutes."]}}